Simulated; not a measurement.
{"formula": "SiS", "space_group": "Cmc2_1", "property": "piezoelectric response", "method": {"name": "r²SCAN+rVV10, from the Berry phases and stresses of strained cells, the Born charges and the vibrations at Γ, at 0 K, with the response to a field in r²SCAN", "program": "dft", "known_error": "In our tests of r²SCAN on three crystals like wurtzite, d₃₃ was 2 to 20% from the measured one, and a soft crystal's coefficients, or those whose electrons' and atoms' parts largely cancel, can be much further off."}, "notes": ["The coefficients are the independent ones of one domain, in Voigt's notation, with x along a and y in the plane of a and b. e is for a held strain, and d for a free crystal."], "caution": "The crystal's structure or ground state is in some doubt; see the notes after the results.", "values": {"largest_longitudinal_e_C_per_m2": 0.38, "largest_longitudinal_d_pC_per_N": 3.5, "largest_shear_d_pC_per_N": 3.9, "size_of_hydrostatic_d_pC_per_N": 6.5, "largest_longitudinal_g_mV_m_per_N": 26.3, "largest_thickness_coupling_k2_percent": 1.1, "largest_shear_thickness_coupling_k2_percent": 0.7, "largest_clamped_film_e31f_C_per_m2": 0.08, "largest_harvesting_figure_GPa": 0.1, "e_C_per_m2": {"e15": -0.03, "e24": 0.01, "e31": 0.01, "e32": -0.11, "e33": -0.38}, "d_pC_per_N": {"d15": -1.6, "d24": 1.1, "d31": 0.4, "d32": -3.5, "d33": -3.5}, "elastic_constants_GPa": {"C11": 181, "C12": 15.5, "C13": 2.9, "C22": 26.4, "C23": 7.2, "C33": 101, "C44": 9.8, "C55": 16.9, "C66": 18.2}}, "structure": {"cell": {"a": 3.315, "b": 13.579, "c": 3.934}, "sites": [["Si", "4a", 0, 0.0483, 0], ["S", "4a", 0, 0.3506, 0.4758]], "relaxed_in": "r²SCAN+rVV10", "starting_structure": "a calculated one from the Alexandria database"}, "ground_state": {"method": "r²SCAN+rVV10", "program": "dft", "energy_above_hull_meV_per_atom": 76, "magnetic_order": "none"}, "notes_on_the_results": {"notes": ["The longitudinal e is largest in size along c, at −0.38 C/m². Of that, −0.05 comes from the electrons with the atoms held, and −0.33 from the atoms' shifts, to which the vibration at 53 cm⁻¹ (53% Si and 47% S, by kinetic energy) gives −0.26.", "A plate's most nearly longitudinal thickness vibration has a coupling k² of up to 1.1%, with the plate's normal along c. Along it, the static permittivity with the cell held is 14.7, and the stiffness against stretching is 101 GPa. A shear thickness vibration's k² is up to 0.7%, with the normal along (x, y, z) = (0.67, 0.00, 0.74). Its motion is along (x, y, z) = (−0.32, 0.00, 0.95), with an e of 0.21 C/m² in size and a stiffness at zero field of 60.4 GPa. The static permittivity along that normal is 12.1.", "In a film that its substrate holds in the plane, the transverse coefficient e₃₁,f, which is the charge on its faces for a stretch in the plane, is up to 0.08 C/m² in size, with the film's normal along c. With that normal, e₃₁,f is −0.08 C/m² for a stretch along (x, y, z) = (0.00, 1.00, 0.00), against +0.02 for one across that. Of the −0.08, +0.23 comes from the electrons with the atoms held, and −0.31 from the atoms' shifts, to which the vibration at 253 cm⁻¹ (75% S and 25% Si, by kinetic energy) gives −0.18. The harvesting figure e₃₁,f²/ε is up to 0.1 GPa, with the normal along (x, y, z) = (0.00, 0.95, 0.31), where the film's relative permittivity is 5.8.", "In size, the largest longitudinal d is 3.5 pC/N, along c. The largest voltage coefficient g of a plate with electrodes on its faces, which is d over the free crystal's permittivity, both along its normal, is 26.3 mV m/N, along c. The largest shear coefficient of any cut is 3.9 pC/N in size, with the field along c, and the shear in the plane normal to the field. The hydrostatic coefficient, which is the polarisation that an equal pressure on all sides gives, is 6.5 pC/N in size. For a field along the polar axis, in whichever sense gives the larger result, the least of the three principal strain coefficients is −0.4 pC/N. That is no further from zero than its error of 0.8 pC/N, so its sign isn't settled.", "The remaining notes are on the crystal's structure and ground state.", "In r²SCAN+rVV10, a gap as narrow as this crystal's is often half the real one, or less."]}, "run_times": {"this_property": ["r²SCAN+rVV10 finite-difference Γ-point phonons with their ground state (4 atoms, 450 k-points): 23 s on 16 vCPUs (AMD EPYC).", "r²SCAN DFPT permittivity and Born charges with their ground state (4 atoms, 450 k-points, further k-points of its own for the field's response): 18 s on 16 vCPUs (AMD EPYC).", "r²SCAN+rVV10 single point with Berry-phase polarisation, 7 runs (4 atoms, 2,352 k-points): 15 to 26 s each on 16 vCPUs (AMD EPYC), summing to 2.5 min.", "Together these used 51 vCPU-minutes."]}}